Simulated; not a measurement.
{"formula": "FePd5Pt2", "space_group": "Pbam", "property": "magnetic ground state among collinear orders", "method": {"name": "r²SCAN", "program": "dft", "known_error": "On metals of V to Ni other than oxides and halides in our tests, it told rightly whether a magnet has a net moment or is an antiferromagnet in 82 of 96, made strong magnets' net moments 14% too large on average, and gave moments to 13 of 22 that have no magnetic order. Its competing phases and elements may have used any of our builds. Put on one zero, their energies agreed within 0.13 meV per atom in nine of ten, but about one magnetic run in fifty ended in another state."}, "notes": ["The moments are spins alone, and a site's is that within a sphere whose radius is about 0.4 of its atom's shortest bond.", "A label such as Pd1 counts that element's sites, in the structure's order.", "The values with spin–orbit coupling rest on a further run, with no atom moved and the spins started along c. All the others leave it out.", "Moments that are too large can reverse the polarisation's sign, as they do in iron.", "r²SCAN puts the magnetic metals Cr, Fe and Co too low in energy beside many of their compounds, so one that has been made can seem unstable, most of all where that element is among its competing phases.", "In our tests r²SCAN made most magnetic metals' net moments too large, a few by over half. A weak moment can be several times too large, and even a large one may not be real."], "caution": "Some of these results are doubtful; see the notes after them.", "values": {"magnetic_order": "ferromagnetic", "kind_of_order_is_decided_in_this_method": true, "net_moment_μB_per_formula_unit": 5.79, "magnetisation_T": 0.57, "site_moments_μB": {"Fe": 3.58, "Pd1": 0.37, "Pd2": 0.28, "Pd3": 0.34, "Pt": 0.4}, "spin_polarisation_at_fermi_level_percent": -32, "with_spin_orbit": {"sizes_of_spin_moments_μB": {"Fe": 3.56, "Pd": 0.26, "Pt": 0.33}, "net_spin_moment_μB_per_formula_unit": 5.32}, "without_it_on_the_same_k_points": {"sizes_of_spin_moments_μB": {"Fe": 3.57, "Pd": {"from": 0.25, "to": 0.35}, "Pt": 0.38}, "net_spin_moment_μB_per_formula_unit": 5.62}, "list_of_orders": [{"order": "parallel spins", "energy_meV_per_magnetic_atom": 0}, {"order": "spins opposed in none of the Fe–Fe pairs at 3.89 Å, none at 5.50 Å and half at 6.16 Å", "energy_meV_per_magnetic_atom": 40}, {"order": "spins opposed in none of the Fe–Fe pairs at 3.89 Å, half at 5.50 Å and 1/4 at 6.16 Å", "energy_meV_per_magnetic_atom": 50}, {"order": "spins opposed in none of the Fe–Fe pairs at 3.89 Å, none at 5.50 Å and all at 6.16 Å", "energy_meV_per_magnetic_atom": 66}, {"order": "spins opposed in all of the Fe–Fe pairs at 3.89 Å, all at 5.50 Å and half at 6.16 Å", "energy_meV_per_magnetic_atom": 117}]}, "structure": {"cell": {"a": 5.502, "b": 11.033, "c": 3.887}, "sites": [["Fe", "2a", 0, 0, 0], ["Pd", "2c", 0, 0.5, 0], ["Pd", "4g", -0.0045, 0.2449, 0], ["Pd", "4h", 0.2528, 0.8757, 0.5], ["Pt", "4h", 0.2406, 0.1205, 0.5]], "relaxed_in": "r²SCAN", "starting_structure": "a calculated one from the Alexandria database"}, "ground_state": {"method": "r²SCAN", "program": "dft", "energy_above_hull_meV_per_atom": 8}, "notes_on_the_results": {"notes": ["By their coarse meshes of k-points, the list's energies can be several meV off.", "The polarisation is averaged over about 0.1 eV, and is negative since it favours the minority spin.", "This is the lowest state found from 11 collinear starts. The list's distances and energies, per Fe, are from rougher runs with fewer k-points, on the structure relaxed from parallel spins. With the two compared states relaxed and with the full k-points, the best other state of short period (spins opposed in none of the pairs at 3.89 Å, none at 5.50 Å and all at 6.16 Å) lies 61 meV per Fe higher. An order that turns over less often, as with two layers up and two down, or unevenly, as with one spin in four, lies closer to parallel spins, at +40 meV per Fe in the rougher runs, but isn't counted as the best other state. At least one more order whose period is longer than the shortest in its direction lies closer too, and isn't counted either. The list leaves out further states, from +72 up."]}}